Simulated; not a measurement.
{"formula": "ScAl3", "space_group": "Pm-3m", "property": "relaxed structure and ground state", "method": {"name": "rev-vdW-DF2", "program": "VASP 6.6.1", "in_general": "The crystal is relaxed with density functional theory in VASP, a plane-wave PAW code, using rev-vdW-DF2, a nonlocal van der Waals functional, with spin. DFT starts from a learned potential's guess (PET-MAD or PET-OMat) where that lies near the starting structure, and from the starting structure too where the guess goes far. A few collinear magnetic orders are tried wherever a moment survives, and the relaxation keeps the starting symmetry unless such an order lowers it. All this is at 0 K, for perfectly ordered crystals, without zero-point energy, spin–orbit coupling or a Hubbard U. VASP gives the energies, forces and stresses, and our own optimiser moves the atoms and the cell, with the stress corrected for the finite cutoff."}, "structure": {"cell": {"a": 4.091}, "sites": [["Sc", "1a", 0, 0, 0], ["Al", "3c", 0, 0.5, 0.5]], "relaxed_in": "rev-vdW-DF2", "starting_structure": "a calculated one from the Materials Project", "before_relaxation": {"space_group": "Pm-3m", "cell": {"a": 4.088}, "sites": [["Sc", "1a", 0, 0, 0], ["Al", "3c", 0, 0.5, 0.5]]}}, "values": {"volume_Å3_per_atom": 17.12, "density_g_per_cm3": 3.05, "formation_energy_eV_per_atom": -0.478, "band_gap_eV": 0.0, "magnetic_order": "none"}, "notes_on_the_results": {"notes": ["Relaxed ScAl₃: space group Pm-3m, 4 atoms in the primitive cell, 17.12 Å³ per atom, 3.05 g/cm³", "Neighbours: Sc has 12 Al at 2.89 Å [cuboctahedron]. Al has 4 Sc at 2.89 Å and 8 Al at 2.89 Å [cuboctahedron].", "Formation energy: −0.478 eV per atom, from hcp Sc (space group P6_3/mmc) and fcc Al (space group Fm-3m).", "Magnetism: no moments survive from a start with parallel spins.", "Band gap (rev-vdW-DF2): none, so it is a metal. The density of states at the Fermi level, averaged over about 0.1 eV, is 0.34 per eV per atom."]}, "run_times": {"this_calculation": ["VASP, rev-vdW-DF2 single point (4 atoms, 5×5×5 k-mesh, spin-polarised, light settings): 19 s on 16 vCPUs (AMD EPYC).", "The learned potential PET-OMat, finite-difference Hessian to precondition DFT's relaxation, 2 runs (4 atoms): 11 to 13 s each on 4 vCPUs (AMD EPYC).", "VASP, rev-vdW-DF2 relaxation, 2 runs (4 atoms): 30 s (7×7×7 k-mesh, 2 steps) and 46 s (1,458 k-points, 3 steps) on 16 vCPUs (AMD EPYC).", "VASP, rev-vdW-DF2 single point with band energies (4 atoms, 686 k-points, bands at 78 k-points): 31 s on 16 vCPUs (Intel Xeon).", "Together these used 35 vCPU-minutes."]}}